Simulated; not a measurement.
{"formula": "InSe", "space_group": "C2/m", "property": "point defect", "of": {"defect": "N on Se's site"}, "method": {"name": "HSE06 supercell at one k-point, with the atoms held where r²SCAN+rVV10 left them after a search in PBEsol, and corrected for its size", "program": "VASP 6.6.1, with our DFT code for the band gap and the permittivities, and pydefect 0.10.1 for the correction", "known_error": "Only two deep acceptors' levels were checked, which were 0.06 and 0.13 eV deeper than measured."}, "notes": ["Charges from +3 to −1 were calculated, in a supercell of 48 atoms whose images lie 11.1 Å apart. There, at one mean-value k-point, away from Γ, VASP relaxed 14 defect structures with PBEsol, and then, with r²SCAN+rVV10, the best at each charge that the defect held. A relaxation stops, often at its first step in the second functional, once it is predicted to gain under 4 meV more in the first or 8 meV in the second, and that gain is counted. One that runs out of steps may have up to 50 meV left. The size correction (after Kumagai and Oba) uses a static permittivity of 11 to 20 by axis.", "Only the nearest neighbours are listed, so longer bonds may be left out.", "The remaining notes are on the crystal's structure and ground state.", "The gap in r²SCAN+rVV10 is typically 20 to 30% too narrow, by our tests."], "caution": "Some of these results are doubtful; see the notes after them.", "structure": {"cell": {"a": 11.752, "b": 4.106, "c": 4.711, "beta": 110.35}, "sites": [["In", "4i", 0.1131, 0, 0.4644], ["Se", "4i", 0.3424, 0, 0.8506]], "relaxed_in": "r²SCAN+rVV10", "starting_structure": "a calculated one from the Materials Project"}, "values": {"host_band_gap_eV": 1.58, "stable_charges": [1, 0, -1], "transition_levels": [{"charges": "+1/0", "above_valence_band_eV": 0.09, "below_conduction_band_eV": 1.48}, {"charges": "0/-1", "above_valence_band_eV": 0.43, "below_conduction_band_eV": 1.14}]}, "ground_state": {"method": "r²SCAN+rVV10", "program": "our DFT code", "energy_above_hull_meV_per_atom": 14, "magnetic_order": "none"}, "notes_on_the_results": {"notes": ["VASP then ran HSE06 on five of the defect's structures and on the perfect cell, with the atoms held. Those are the states that were stable in r²SCAN or might become so, and the hybrid hasn't tested any other charge. The valence-band top is the perfect cell's highest level, moved by r²SCAN's step from its k-point to the true top, and the gap of 1.6 eV is HSE06's by our DFT code.", "As the Fermi level rises through the gap, the defect's charge goes from +1 to 0, then −1. (+1/0) lies 0.09 eV above the valence-band top and 1.48 eV below the conduction-band bottom. (0/−1) lies 0.43 eV above the valence-band top and 1.14 eV below the conduction-band bottom.", "Counting from the valence-band top, the study from r²SCAN+rVV10's energies, in the same gap, has (0/−1) at 0.32 eV.", "At a charge of −1, it has 3 In at 2.15 Å, where Se had 3 In at 2.68 Å, and lies 0.4 Å off the site. At a charge of 0, with one unpaired electron and 77% of the atoms' spin on one N, it has 3 In at 2.19 Å, where Se had 3 In at 2.68 Å, and lies 0.8 Å off the site. At a charge of +1, it has 1 Se at 1.93 Å and 2 In at 2.19 Å, where Se had 3 In at 2.68 Å (of which 1 In is now 3.90 Å away), and lies 0.9 Å off the site, and one Se atom has moved 0.8 Å towards the defect's site.", "At a charge of +2, HSE06 leaves a force of 0.8 eV/Å, net of any in the perfect cell, on an atom of a localised state that misses being stable by 0.05 eV, so that state might gain up to some tenths of an eV by relaxing.", "The level (+1/0) lies so near the valence-band top that the charge +1 may not be stable.", "The remaining notes are on the crystal's structure and ground state.", "The crystal lies 14 meV per atom above another structure of this formula, one from the Materials Project in space group R3m."]}, "run_times": {"this_property": ["Our DFT code, r²SCAN single point, 2 runs (4 atoms): 6 s (100 k-points) and 10 s (360 k-points) on 4 vCPUs (AMD EPYC).", "Our DFT code, r²SCAN single point with band energies, 5 runs (4 atoms): from 6 s (100 k-points, bands at 11 k-points) to 10 s (100 k-points, bands at 156 k-points) on 4 vCPUs (AMD EPYC), summing to 38 s.", "Our DFT code, HSE06 single point with band energies (4 atoms, 147 k-points, bands at 8 k-points): 80 s on 16 vCPUs (AMD EPYC).", "Our DFT code, r²SCAN DFPT Γ-point phonons, permittivity and Born charges with their ground state (4 atoms, 147 k-points, 784-point k-mesh for the density and further k-points of its own for the field's response): 34 s on 16 vCPUs (AMD EPYC).", "pydefect, finite-size charge corrections, 35 runs: 2 to 3 s each on 4 vCPUs, summing to 84 s.", "Its runs, timed or not, include those on the perfect crystal, and the semilocal search for the defect's structures."]}}